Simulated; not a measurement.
{"formula": "KTl2Sb", "space_group": "Cmcm", "property": "plasma frequency and Fermi velocity", "method": {"name": "r²SCAN+rVV10", "program": "The DFT code and BoltzTraP2 26.3.1", "known_error": "In our tests on 28 metals, its plasma frequencies missed the measured ones by 13% in the median and were mostly too high, most of all in the magnets Fe and FeSn, at 1.7 and 2.6 times the measured."}, "notes": ["BoltzTraP2 interpolated the bands from 348 irreducible k-points. The sums over the Fermi surface are at 300 K, without spin–orbit coupling. The plasma frequency is Drude's, unscreened. All electrons are taken to have one mean free path λ, which isn't calculated. Correlations that make electrons heavier are left out."], "caution": "The crystal's structure or ground state is in some doubt; see the notes after the results.", "values": {"plasma_frequency_eV": 1.86, "rms_fermi_velocity_1e5_m_per_s": 4.93, "resistivity_times_mean_free_path_1e-16_ohm_m2": 84.7, "lowest_plasma_frequency_eV": 1.84, "highest_plasma_frequency_eV": 1.87, "resistivity_times_mean_free_path_along_best_axis_1e-16_ohm_m2": 77.5, "resistivity_times_mean_free_path_along_worst_axis_1e-16_ohm_m2": 97.4}, "structure": {"cell": {"a": 4.795, "b": 12.356, "c": 9.104}, "sites": [["K", "4c", 0, 0.0706, 0.25], ["Tl", "8f", 0, 0.3657, 0.0467], ["Sb", "4c", 0, 0.7848, 0.25]], "relaxed_in": "r²SCAN+rVV10", "starting_structure": "a calculated one from the Open Quantum Materials Database"}, "ground_state": {"method": "r²SCAN+rVV10", "program": "dft", "energy_above_hull_meV_per_atom": 20, "magnetic_order": "none"}, "notes_on_the_results": {"notes": ["The plasma frequency is 1.87 eV along c, 1.87 along a and 1.84 along b, with a root mean square of 1.86. On their own k-mesh, these sums have 0.18 states per eV and atom at the Fermi level.", "The resistivity times λ is 77.5 × 10⁻¹⁶ Ω m² along c, 81.8 along a and 97.4 along b, with a harmonic mean of 84.7.", "The remaining notes are on the crystal's structure and ground state.", "Learned potentials relaxed some other structures of this formula and put them higher, and DFT didn't calculate them, so one may still be lower."]}, "run_times": {"this_property": ["r²SCAN+rVV10 single point with band energies, 5 runs (8 atoms, 240 k-points): from 9 s (bands at 66 k-points) to 12 s (bands at 320 k-points) on 16 vCPUs, summing to 51 s.", "BoltzTraP2, band interpolation and Boltzmann transport, 3 runs (8 atoms, 4 bands): from 3 s (144 irreducible k-points) to 4 s (348 irreducible k-points) on 4 vCPUs (Intel Xeon), summing to 11 s.", "Together these used 14 vCPU-minutes."]}}